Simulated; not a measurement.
{"formula": "HfZrFeSi2", "space_group": "C2/m", "property": "electric field gradients and quadrupole couplings", "method": {"name": "r²SCAN", "program": "dft", "known_error": "In our tests on 74 crystals, none a known magnet or with a U, 83 quadrupole couplings lay typically 10% from the measured ones, but small ones can be far off, and in four salts with nearly degenerate d orbitals Fe's Mössbauer splittings were mostly 1.6 to 3 times too large."}, "notes": ["The gradients are for atoms at rest. Vzz is the tensor's principal value of largest size. A coupling is the size of eQVzz/h, for the isotope's tabulated quadrupole moment Q (Stone, IAEA, INDC(NDS)-0833, 2021). A site's number counts its element's sites in the structure's order.", "Spin–orbit coupling is left out, which can move the gradients at and beside Hf. In our tests it moved some heavy elements' by next to nothing, and Bi's in Bi₂Se₃ by over half.", "The gradients are those of the magnetic state, whose order, uneven filling of the orbitals or slight distortion can give a site a gradient or an asymmetry that the structure's symmetry forbids. Where it makes a site's atoms differ, the largest is given. An NQR line leaves out the hyperfine field of that order, which would split it.", "The remaining notes are on the crystal's structure and ground state.", "r²SCAN puts the magnetic metals Cr, Fe and Co too low in energy beside many of their compounds, so one that has been made can seem unstable, most of all where that element is among its competing phases.", "r²SCAN can give a metal moments that are too large, or that the real one lacks, and can choose the wrong order."], "caution": "Some of these results are doubtful; see the notes after them.", "values": {"sites": {"Hf": {"Vzz_1e21_V_per_m2": 6.73, "asymmetry": 0.93, "Vzz_axis": "along b", "isotope": "177Hf", "quadrupole_coupling_size_MHz": 548, "highest_NQR_line_MHz": 107}, "Zr": {"Vzz_1e21_V_per_m2": 4.11, "asymmetry": 0.57, "isotope": "91Zr", "quadrupole_coupling_size_MHz": 17.5, "highest_NQR_line_MHz": 4.96}, "Fe": {"Vzz_1e21_V_per_m2": 2.89, "asymmetry": 0.6}, "Si1": {"Vzz_1e21_V_per_m2": 2.44, "asymmetry": 0.79}, "Si2": {"Vzz_1e21_V_per_m2": 2.6, "asymmetry": 0.05}}}, "structure": {"cell": {"a": 9.849, "b": 3.888, "c": 9.477, "beta": 118.39}, "sites": [["Hf", "4i", 0.0028, 0, 0.3276], ["Zr", "4i", 0.1886, 0, 0.1009], ["Fe", "4i", 0.2784, 0, 0.6289], ["Si", "4i", 0.3558, 0, 0.4298], ["Si", "4i", 0.4873, 0, 0.1227]], "relaxed_in": "r²SCAN", "starting_structure": "a calculated one from the Open Quantum Materials Database"}, "ground_state": {"method": "r²SCAN", "program": "dft", "energy_above_hull_meV_per_atom": 21, "magnetic_order": "antiferromagnetic"}, "notes_on_the_results": {"notes": ["At Zr, Fe, Si1 and Si2, a coarser mesh of k-points may change the gradient by up to a quarter, or by 0.04 × 10²¹ V/m² where it is small.", "Where the asymmetry is near 1, Vzz's sign and axis say little."]}, "run_times": {"this_property": ["r²SCAN single point with electric field gradients, 2 runs (20 atoms, spin-polarised): 2.2 min (330 k-points) and 3.7 min (624 k-points) on 16 vCPUs (AMD EPYC)."]}}